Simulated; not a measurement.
{"film": "amorphous In–Ga–Zn oxide (In:Ga:Zn = 2:1:1)", "defect": "two H in an oxygen vacancy", "method": "Plane-wave PAW DFT in our DFT code, at the one k-point (¼, ¼, ¼) and at the film's own fixed lattice. r²SCAN found the structures, with the middle of a smooth cutoff at 330 eV in the searches and then at 540 eV. HSE06, DD-PBE0 and HISS are single points at those structures, at 510 eV. DD-PBE0 has 1/ε∞ = 0.267 of exact exchange, by the film's calculated ε∞, and HISS is a double range-separated hybrid. An even number of electrons was relaxed without spin, and then tested for a lower magnetic state in r²SCAN, but in the hybrids only at saddles with a narrow gap. \"HSE06, relaxed\" is no single point, but has each structure converged again in HSE06. At each charge DFT relaxed starting structures about the site, and for a full shell that stayed there a learned potential proposed more. The lowest form at the site was taken, which needn't be the lowest in the cell. Where hops were searched, it then settled, step by step, into any lower minimum that it reaches with its electrons kept, either over less than 0.2 eV or, if that minimum is no hop away, by a way no higher than its lowest hop. Values are for the settled form unless they say otherwise. At charge 0 only forms with both H on metals were searched, and others may lie lower. At +2, which was searched less widely, the pair is H₂, or one H on metal with a hydroxyl near it. A formation energy has the Fermi level at the conduction edge, counts O from ½O₂ and H from ½H₂ at rest, and has Kumagai and Oba's correction for a charge's images. A level (q/q′) is the Fermi level at which those charges tie. Levels are counted from the same method's conduction edge in the perfect cell, with its atoms at rest, so a negative one is in the gap and a positive one in the band. A hop moves an O or H by over 1.5 Å to another site, or changes what an H is bonded to. It keeps any trapped electrons at every minimum and saddle on its way, and in r²SCAN has a barrier back of at least 0.15 eV. Its barrier is r²SCAN's highest saddle over the start, with no zero-point energy or correction for images. Where it has several, those within 0.1 eV of that one were tested too, and some lower ones, as where its prefactor is large. Its rate adds the waiting time over any of them that lengthens the wait by a quarter or more in some method. An untested one may still be the slowest. A rate is along that one way, and counts no time in any minimum but the start. A hop's end may fall further. A single hop may be undone, so these aren't the activation energies of diffusion. Rates are from harmonic transition-state theory with quantum modes and no thermal expansion, times Skodje and Truhlar's tunnelling factor for a parabolic barrier. A prefactor is one saddle's rate divided by exp(−barrier/kT), so it includes the zero-point energy, which the barrier leaves out. Every method's rate has r²SCAN's prefactor, in which any other mode within 15 cm⁻¹ of zero counts as 15. A site that has no such form, as one that traps nothing, has no value. A hop is a site's lowest of its sort in r²SCAN, even where the defect would sooner ionise. A site has no value where none of that sort was converged, and may have none where its search suggests a lower one, so those that have one needn't be typical. Nor has it one in a method in which the hop is shallow, with a filled level at its start or a counted saddle over the conduction edge or within 0.3 eV of it. Two sites of a cell that give the same values, as where they lead to one form, count once. Each quantity is over the sites that have it in all the methods shown, and a method that lacks over a fifth of its sites isn't shown. Sites are grouped by the metals about the vacant site, the hydroxyl's O or the hydride, and for a level about the O that was taken out.", "film's_making": "The film is modelled by 8 cubic, periodic and stoichiometric cells of 171 atoms, with no surface and no hydrogen of their own. A learned potential cooled each from a melt, at 10 K/ps from 1,900 to 700 K, at no pressure. r²SCAN relaxed the cells to zero pressure, though a cube keeps a shear stress of about 1 GPa, and aged them: it put a vacancy (neutral, and +2) or a proton at each O, or a hydride beside each metal atom, relaxed, undid that and relaxed again, and kept any form that was over 0.04 eV lower with no O–O or metal–metal bond. A wider search can still find lower ones. A sputtered or ALD film isn't made so, and its structure may differ.", "known_errors": {"levels": "At 34 sites r²SCAN's search was repeated with twice the effort and another seed. Of their 60 forms, 49 kept their energy within 0.05 eV. Seven came out lower, by up to 0.4 eV (about 30% of r²SCAN's gap), and four higher, by up to 0.75. Forms in five compositions were relaxed again in cells eight times as large, in r²SCAN at the lower cutoff and with no new search. Some bare vacancies then gave their electrons to the band, and fell by 0.4 to 1.5 eV (30% of r²SCAN's gap or more), so the small cell can hold forms that a film wouldn't. They were all three neutral ones whose filled level lay within 0.3 eV of the conduction edge, three of 13 from there to 0.7, and seven of nine at +1 within 0.6, but none of 13 deeper forms. With electrons kept at the defect, 39 levels moved by 0.05 eV (root mean square; 4% of that gap), and 81 formation energies by 0.06, but 20 others, in which more than five atoms move over 0.5 Å, by 0.18 (15%). At the same structures, 16 r²SCAN levels differed in VASP by 0.04 eV, and 40 formation energies by 0.07 (root mean squares; 3 and 5% of the gap). From each method's conduction edge, 29 levels lay on average 0.57 eV higher in r²SCAN than in the RPA with G₀W₀'s edge, and 0.40 higher in HSE06 (19 and 14% of G₀W₀'s gap). DD-PBE0's and HISS's differed from the RPA's by 2 and 5% of it (root mean squares), though their gaps are 17% wider.", "hops": "At 34 sites r²SCAN's search was repeated with twice the effort and another seed. Of their 50 lowest barriers, 37 stayed within 0.05 eV. The rest moved by a median of 24%, and three several-fold, mostly as the defect began in another form. At the full cutoff and with opposite finite differences, 12 hops' r²SCAN prefactors moved by 0.08 of a decade (root mean square; 20%), but the harmonic approximation itself wasn't tested. Converged again in cells eight times as large, in r²SCAN at the lower cutoff, 61 barriers moved by 0.10 eV (root mean square; 12% of their mean), and most where the defect rearranges the film widely. Nine more had saddles whose filled level lay over r²SCAN's conduction edge or within 0.3 eV of it, and at least four of those ionised. Even with their electrons kept at the defect, the nine fell by 25% on average (17% in HSE06 at those structures), and two by over 75%. At the same structures, 31 r²SCAN barriers differed in VASP by 0.05 eV (root mean square; 6%). Against the RPA at the same structures, 36 barriers of defects with H were on average 12% lower in r²SCAN, and 7 to 8% in HSE06 and DD-PBE0, while HISS's scattered by 12%. For 24 of bare vacancies, the root mean square difference was 5% in HSE06 and DD-PBE0, 10% in r²SCAN and 14% in HISS."}, "lab_check": {"levels": "We found no measured thermodynamic level or formation energy of this defect in an amorphous film, so those and their trends with composition are unchecked. HSE06's gap of amorphous InGaZnO₄ is 21% under measured ones, and DD-PBE0's and HISS's are 8 to 9% over.", "hops": "We found no measured barrier or rate that is known to be this defect's, so these values are unchecked. Models of films' anneals and transistors' drift that were built on like calculations have missed their tests against measurements."}, "density_g/cm³": 6.1, "sites": "8 in 8 cells, each chosen at random, apart from its cell's others", "mean_gap_eV": {"r²SCAN": 1.25, "HSE06": 2.33, "DD-PBE0": 3.19, "HISS": 3.26, "HSE06, relaxed": 2.4}, "sites_that_trap_no_further_electrons_in_r²SCAN,_which_alone_searched_them": 0, "other_sites_by_their_stable_charge_at_the_conduction_edge,_before_any_hop": {"r²SCAN": {"+2": 8}, "HSE06": {"+2": 8}, "DD-PBE0": {"+2": 8}, "HISS": {"+2": 8}, "HSE06, relaxed": {"+2": 8}}, "the level (+2/0) from the conduction edge, in eV": {"sites": 8, "mean": {"r²SCAN": 0.81, "HSE06": 0.65, "DD-PBE0": 0.27, "HISS": 0.26, "HSE06, relaxed": 0.61}, "standard_deviation": {"r²SCAN": 0.2, "HSE06": 0.2, "DD-PBE0": 0.2, "HISS": 0.2, "HSE06, relaxed": 0.19}, "least": {"r²SCAN": 0.55, "HSE06": 0.41, "DD-PBE0": 0.04, "HISS": 0.03, "HSE06, relaxed": 0.38}, "most": {"r²SCAN": 1.15, "HSE06": 1.02, "DD-PBE0": 0.64, "HISS": 0.63, "HSE06, relaxed": 0.95}}, "the level (+2/0) from the conduction edge once each charge has made the most downhill of its lowest few hops, if any, in eV": {"sites": 8, "mean": {"r²SCAN": 0.75, "HSE06": 0.58, "DD-PBE0": 0.22, "HISS": 0.24, "HSE06, relaxed": 0.54}, "standard_deviation": {"r²SCAN": 0.25, "HSE06": 0.26, "DD-PBE0": 0.26, "HISS": 0.24, "HSE06, relaxed": 0.25}, "least": {"r²SCAN": 0.29, "HSE06": 0.12, "DD-PBE0": -0.24, "HISS": -0.16, "HSE06, relaxed": 0.09}, "most": {"r²SCAN": 1.15, "HSE06": 1.02, "DD-PBE0": 0.64, "HISS": 0.63, "HSE06, relaxed": 0.95}}, "the formation energy at charge +2, in eV": {"sites": 8, "mean": {"r²SCAN": 2.48, "HSE06": 2.67, "DD-PBE0": 3.41, "HISS": 3.65, "HSE06, relaxed": 2.74}, "standard_deviation": {"r²SCAN": 0.57, "HSE06": 0.6, "DD-PBE0": 0.61, "HISS": 0.69, "HSE06, relaxed": 0.58}, "least": {"r²SCAN": 1.74, "HSE06": 1.8, "DD-PBE0": 2.52, "HISS": 2.59, "HSE06, relaxed": 1.87}, "most": {"r²SCAN": 3.11, "HSE06": 3.29, "DD-PBE0": 4.06, "HISS": 4.42, "HSE06, relaxed": 3.35}}, "the formation energy at charge 0, in eV": {"sites": 8, "mean": {"r²SCAN": 4.1, "HSE06": 3.96, "DD-PBE0": 3.96, "HISS": 4.18, "HSE06, relaxed": 3.96}, "standard_deviation": {"r²SCAN": 0.38, "HSE06": 0.39, "DD-PBE0": 0.39, "HISS": 0.43, "HSE06, relaxed": 0.38}, "least": {"r²SCAN": 3.68, "HSE06": 3.44, "DD-PBE0": 3.43, "HISS": 3.54, "HSE06, relaxed": 3.45}, "most": {"r²SCAN": 4.84, "HSE06": 4.65, "DD-PBE0": 4.66, "HISS": 4.87, "HSE06, relaxed": 4.65}}, "the energy of filling the same site's vacancy from H₂, from charge 0 to 0, for each H and with electrons at the conduction edge, in eV": {"sites": 7, "mean": {"r²SCAN": 0.21, "HSE06": 0.24, "DD-PBE0": 0.22, "HISS": 0.12, "HSE06, relaxed": 0.24}, "standard_deviation": {"r²SCAN": 0.18, "HSE06": 0.18, "DD-PBE0": 0.18, "HISS": 0.19, "HSE06, relaxed": 0.18}, "least": {"r²SCAN": -0.03, "HSE06": -0.05, "DD-PBE0": -0.08, "HISS": -0.23, "HSE06, relaxed": -0.05}, "most": {"r²SCAN": 0.49, "HSE06": 0.47, "DD-PBE0": 0.44, "HISS": 0.3, "HSE06, relaxed": 0.47}}, "the energy of filling the same site's vacancy from H₂, from charge +2 to 0, for each H and with electrons at the conduction edge, in eV": {"sites": 7, "mean": {"r²SCAN": 0.36, "HSE06": 0.17, "DD-PBE0": -0.22, "HISS": -0.32, "HSE06, relaxed": 0.13}, "standard_deviation": {"r²SCAN": 0.27, "HSE06": 0.28, "DD-PBE0": 0.28, "HISS": 0.27, "HSE06, relaxed": 0.27}, "least": {"r²SCAN": 0.0, "HSE06": -0.22, "DD-PBE0": -0.61, "HISS": -0.68, "HSE06, relaxed": -0.24}, "most": {"r²SCAN": 0.78, "HSE06": 0.6, "DD-PBE0": 0.21, "HISS": 0.05, "HSE06, relaxed": 0.53}}, "the barrier of the lowest hop found at charge 0 (H moves among the metals), in eV": {"sites": 8, "mean": {"r²SCAN": 0.53, "HSE06": 0.54, "DD-PBE0": 0.54, "HISS": 0.58, "HSE06, relaxed": 0.53}, "standard_deviation": {"r²SCAN": 0.23, "HSE06": 0.23, "DD-PBE0": 0.24, "HISS": 0.29, "HSE06, relaxed": 0.23}, "least": {"r²SCAN": 0.29, "HSE06": 0.3, "DD-PBE0": 0.31, "HISS": 0.2, "HSE06, relaxed": 0.3}, "most": {"r²SCAN": 0.96, "HSE06": 0.89, "DD-PBE0": 0.89, "HISS": 1.06, "HSE06, relaxed": 0.89}}, "log10 of the rate per second of the lowest hop found at charge 0 (H moves among the metals), at 100 °C": {"sites": 8, "mean": {"r²SCAN": 6.2, "HSE06": 6.1, "DD-PBE0": 6.0, "HISS": 5.5, "HSE06, relaxed": 6.2}, "standard_deviation": {"r²SCAN": 3.5, "HSE06": 3.3, "DD-PBE0": 3.3, "HISS": 3.8, "HSE06, relaxed": 3.2}}, "log10 of the rate per second of the lowest hop found at charge 0 (H moves among the metals), at 250 °C": {"sites": 8, "mean": {"r²SCAN": 8.2, "HSE06": 8.1, "DD-PBE0": 8.1, "HISS": 7.7, "HSE06, relaxed": 8.2}, "standard_deviation": {"r²SCAN": 2.6, "HSE06": 2.4, "DD-PBE0": 2.4, "HISS": 2.7, "HSE06, relaxed": 2.4}}, "log10 of the rate per second of the lowest hop found at charge 0 (H moves among the metals), at 400 °C": {"sites": 8, "mean": {"r²SCAN": 9.3, "HSE06": 9.2, "DD-PBE0": 9.2, "HISS": 8.9, "HSE06, relaxed": 9.3}, "standard_deviation": {"r²SCAN": 2.0, "HSE06": 1.9, "DD-PBE0": 1.9, "HISS": 2.1, "HSE06, relaxed": 1.9}}, "the barrier of the lowest hop found at charge 0 (from two H on metals to one H on metal and a hydroxyl), in eV": {"sites": 8, "mean": {"r²SCAN": 0.93, "HSE06": 1.0, "DD-PBE0": 1.03, "HISS": 1.21, "HSE06, relaxed": 1.0}, "standard_deviation": {"r²SCAN": 0.43, "HSE06": 0.48, "DD-PBE0": 0.48, "HISS": 0.52, "HSE06, relaxed": 0.47}, "least": {"r²SCAN": 0.31, "HSE06": 0.32, "DD-PBE0": 0.34, "HISS": 0.46, "HSE06, relaxed": 0.32}, "most": {"r²SCAN": 1.52, "HSE06": 1.73, "DD-PBE0": 1.78, "HISS": 1.99, "HSE06, relaxed": 1.71}}, "log10 of the rate per second of the lowest hop found at charge 0 (from two H on metals to one H on metal and a hydroxyl), at 100 °C": {"sites": 8, "mean": {"r²SCAN": 1.9, "HSE06": 1.0, "DD-PBE0": 0.6, "HISS": -1.8, "HSE06, relaxed": 1.0}, "standard_deviation": {"r²SCAN": 5.2, "HSE06": 5.9, "DD-PBE0": 6.0, "HISS": 6.4, "HSE06, relaxed": 5.8}}, "log10 of the rate per second of the lowest hop found at charge 0 (from two H on metals to one H on metal and a hydroxyl), at 250 °C": {"sites": 8, "mean": {"r²SCAN": 5.1, "HSE06": 4.4, "DD-PBE0": 4.1, "HISS": 2.4, "HSE06, relaxed": 4.5}, "standard_deviation": {"r²SCAN": 3.6, "HSE06": 4.0, "DD-PBE0": 4.1, "HISS": 4.4, "HSE06, relaxed": 4.0}}, "log10 of the rate per second of the lowest hop found at charge 0 (from two H on metals to one H on metal and a hydroxyl), at 400 °C": {"sites": 8, "mean": {"r²SCAN": 6.9, "HSE06": 6.4, "DD-PBE0": 6.2, "HISS": 4.9, "HSE06, relaxed": 6.4}, "standard_deviation": {"r²SCAN": 2.7, "HSE06": 3.0, "DD-PBE0": 3.1, "HISS": 3.3, "HSE06, relaxed": 3.0}}, "the barrier of the lowest hop found at charge 0 (from two H on metals to H₂), in eV": {"sites": 7, "mean": {"HSE06": 1.44, "DD-PBE0": 1.49, "HISS": 1.71, "HSE06, relaxed": 1.44}, "standard_deviation": {"HSE06": 0.23, "DD-PBE0": 0.23, "HISS": 0.23, "HSE06, relaxed": 0.23}, "least": {"HSE06": 1.09, "DD-PBE0": 1.15, "HISS": 1.39, "HSE06, relaxed": 1.08}, "most": {"HSE06": 1.78, "DD-PBE0": 1.83, "HISS": 2.04, "HSE06, relaxed": 1.76}, "note": "In r²SCAN the hop is shallow at 3 of them, where a larger cell would probably lower its barrier."}, "log10 of the rate per second of the lowest hop found at charge 0 (from two H on metals to H₂), at 100 °C": {"sites": 7, "mean": {"HSE06": -4.6, "DD-PBE0": -5.3, "HISS": -8.2, "HSE06, relaxed": -4.6}, "standard_deviation": {"HSE06": 3.0, "DD-PBE0": 2.9, "HISS": 2.7, "HSE06, relaxed": 2.9}}, "log10 of the rate per second of the lowest hop found at charge 0 (from two H on metals to H₂), at 250 °C": {"sites": 7, "mean": {"HSE06": 0.6, "DD-PBE0": 0.1, "HISS": -1.9, "HSE06, relaxed": 0.7}, "standard_deviation": {"HSE06": 2.1, "DD-PBE0": 2.0, "HISS": 1.8, "HSE06, relaxed": 2.0}}, "log10 of the rate per second of the lowest hop found at charge 0 (from two H on metals to H₂), at 400 °C": {"sites": 7, "mean": {"HSE06": 3.6, "DD-PBE0": 3.2, "HISS": 1.6, "HSE06, relaxed": 3.6}, "standard_deviation": {"HSE06": 1.6, "DD-PBE0": 1.6, "HISS": 1.4, "HSE06, relaxed": 1.5}}}